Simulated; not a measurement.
{"formula": "NiIr3", "space_group": "C2/m", "property": "electric field gradients and quadrupole couplings", "method": {"name": "r²SCAN", "program": "our DFT code", "known_error": "These runs use our DFT code's usual PAW data, as the ground state did."}, "notes": ["The gradients are for atoms at rest. Vzz is the tensor's principal value of largest size. A coupling is the size of eQVzz/h, for the isotope's tabulated quadrupole moment Q (Stone, IAEA, INDC(NDS)-0833, 2021). A site's number counts its element's sites in the structure's order.", "Spin–orbit coupling is left out, which can move the gradients at and beside Ir. In our tests it moved some heavy elements' by next to nothing, and Bi's in Bi₂Se₃ by over half.", "The gradients are those of the magnetic state, whose order, uneven filling of the orbitals or slight distortion can give a site a gradient or an asymmetry that the structure's symmetry forbids. Where it makes a site's atoms differ, the largest is given. An NQR line leaves out the hyperfine field of that order, which would split it.", "The remaining notes are on the crystal's structure and ground state.", "r²SCAN can give a metal moments that are too large, or that the real one lacks, and can choose the wrong order."], "caution": "Some of these results are doubtful; see the notes after them.", "structure": {"cell": {"a": 8.807, "b": 2.696, "c": 4.607, "beta": 100.17}, "sites": [["Ni", "2a", 0, 0, 0], ["Ir", "2d", 0, 0.5, 0.5], ["Ir", "4i", 0.2496, 0, 0.7536]], "relaxed_in": "r²SCAN", "starting_structure": "a calculated one from the Alexandria database"}, "values": {"sites": {"Ni": {"Vzz_1e21_V_per_m2": -0.75, "asymmetry": 0.72, "isotope": "61Ni", "quadrupole_coupling_size_MHz": 2.94, "highest_NQR_line_MHz": 1.59}, "Ir1": {"Vzz_1e21_V_per_m2": 5.32, "asymmetry": 0.39, "Vzz_axis": "at 31° to its shortest bond (to Ir)", "isotope": "191Ir", "quadrupole_coupling_size_MHz": 105, "highest_NQR_line_MHz": 53.8}, "Ir2": {"Vzz_1e21_V_per_m2": 2.88, "asymmetry": 0.02, "Vzz_axis": "at 87° to its shortest bond (to Ir)", "isotope": "191Ir", "quadrupole_coupling_size_MHz": 56.9, "highest_NQR_line_MHz": 28.4}}}, "ground_state": {"method": "r²SCAN", "program": "our DFT code", "energy_above_hull_meV_per_atom": 18, "magnetic_order": "ferromagnetic"}, "notes_on_the_results": {"notes": ["By Löwdin's projections in our DFT code, Ir1's d orbitals hold 7.89 electrons, and dxy + dx²−y² − (dxz + dyz)/2 − dz² is +0.16, with z along the axis of Vzz; Ir2's d orbitals hold 7.90 electrons, and dxy + dx²−y² − (dxz + dyz)/2 − dz² is −0.09, with z along the axis of Vzz. These counts move charge from anions to cations, so they compare only between sites with like neighbours, and to about 0.03 electron. A positive imbalance makes Vzz more positive, but uneven p orbitals, which aren't counted, often outweigh it.", "The gradient at Ir1 and Ir2 is less sure than the known error says.", "The gradient at Ni is less sure than the known error says. In our repeats of gradients over 0.3 × 10²¹ V/m² that passed our other checks, our DFT code's and VASP's sizes differed by over a quarter at 17 of 48 sites of Ni, against 4% of the sites of most other elements.", "At Ni, a coarser mesh of k-points may change the gradient by up to a quarter, or by 0.04 × 10²¹ V/m² where it is small."]}, "run_times": {"this_property": ["Our DFT code, r²SCAN single point with electric field gradients (4 atoms, 19,000 k-points, spin-polarised): 2.7 min on 16 vCPUs (Intel Xeon).", "Our DFT code, r²SCAN single point with electric field gradients on a coarser k-mesh as a check (4 atoms, 7,776 k-points, spin-polarised): 2.4 min on 16 vCPUs (Intel Xeon).", "Our DFT code, r²SCAN single point (4 atoms, 4,704 k-points, spin-polarised): 74 s on 16 vCPUs (AMD EPYC).", "Together these used 1.7 vCPU-hours."]}}